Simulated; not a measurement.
{"formula": "Ba2CoPdO6", "space_group": "C2/m", "property": "phonon spectrum", "method": {"name": "harmonic phonons by finite displacements in r²SCAN+U", "program": "Our DFT code for the forces and phonopy 4.13 for the interpolation, with our own scripts for the force constants and sums", "known_error": "In our tests of r²SCAN, 11 of 136 crystals with a measured structure had an imaginary mode, and in 7 crystals whose lowest mode was at 20i to 73i cm⁻¹, VASP's lay within 9 cm⁻¹ of it."}, "notes": ["The force constants are from frozen waves at 6 distinct wavevectors, on a superlattice that is at least 11 Å across.", "The electrons are smeared by 0.15 eV, which weakens any anomaly that comes from the Fermi surface.", "The zone's boundary is listed only where a wave doubles the cell.", "The forces are those of its calculated ferrimagnetic order at 0 K.", "r²SCAN can invent an imaginary mode in a magnetic metal: in our test it gave a stable ferromagnet (hcp Co) a large one, in two programs.", "The k-points can move a metal's low modes far: in our tests a denser mesh raised one by half in one metal, and made a large imaginary one real in another.", "The dispersion's lines are in the reciprocal axes of the conventional cell, and run from Γ up to the wave that doubles the primitive cell. A point with * is interpolated, which is least sure for the lowest branches, and can make a real mode imaginary.", "A negative frequency is an imaginary one.", "Wavevectors q are in the reciprocal axes of the conventional cell.", "The remaining notes are on the crystal's structure and ground state.", "r²SCAN+U can choose the wrong magnetic order, or give one to a crystal that really has none.", "With a U, an order of the d orbitals can distort a crystal far more than it really does."], "caution": "Some of these results are doubtful; see the notes after them.", "structure": {"cell": {"a": 9.797, "b": 5.773, "c": 10.165, "beta": 110.43}, "sites": [["Ba", "4i", 0.1218, 0, 0.3747], ["Ba", "4i", 0.2924, 0, 0.8715], ["Co", "2a", 0, 0, 0], ["Co", "2d", 0, 0.5, 0.5], ["Pd", "4i", 0.408, 0, 0.233], ["O", "4i", 0.1971, 0, 0.1127], ["O", "4i", 0.3943, 0, 0.6193], ["O", "8j", 0.0415, 0.2505, 0.8759], ["O", "8j", 0.1199, 0.2783, 0.6264]], "relaxed_in": "r²SCAN+U (U = 2.3 eV on Co)", "starting_structure": "a calculated one from the Alexandria database"}, "values": {"has_imaginary_modes": true, "most_imaginary_frequency_cm-1": -431, "most_imaginary_at": "q = (1, 0, 1/2)", "highest_frequency_cm-1": 666, "optical_frequencies_at_gamma_cm-1": [-368, 52, 62, 76, 86, 86, 92, 96, 97, 110, 112, 116, 122, 123, 130, 131, 147, 163, 175, 176, 184, 186, 191, 226, 236, 236, 242, 248, 262, 268, 287, 289, 289, 312, 320, 369, 378, 386, 398, 402, 423, 425, 451, 485, 496, 507, 523, 533, 534, 543, 553, 559, 562, 599, 613, 613, 665], "frequencies_at_zone_boundary_cm-1": {"q = (1, 0, 1/2)": [-431, 62, 69, 72, 82, 83, 83, 89, 91, 94, 94, 101, 103, 118, 119, 127, 140, 142, 155, 159, 171, 189, 195, 210, 210, 210, 214, 226, 242, 247, 259, 264, 270, 271, 282, 301, 312, 334, 379, 379, 398, 403, 422, 428, 431, 467, 472, 485, 517, 533, 542, 546, 546, 549, 549, 568, 579, 590, 607, 666], "q = (1, 0, 0)": [-425, 66, 72, 77, 79, 80, 85, 85, 87, 92, 97, 98, 110, 112, 120, 132, 136, 141, 168, 170, 176, 177, 181, 187, 203, 220, 223, 234, 240, 256, 258, 260, 264, 271, 295, 296, 311, 328, 380, 386, 396, 404, 424, 424, 435, 458, 484, 489, 510, 524, 532, 543, 549, 554, 555, 577, 579, 586, 610, 663], "q = (0, 0, 1/2)": [-385, 34, 35, 44, 50, 62, 68, 73, 82, 86, 94, 106, 111, 115, 122, 125, 128, 128, 136, 140, 147, 158, 168, 177, 196, 206, 216, 248, 249, 250, 256, 257, 261, 278, 289, 296, 312, 314, 370, 379, 385, 397, 401, 421, 424, 450, 486, 509, 512, 519, 532, 534, 546, 551, 555, 564, 594, 611, 614, 664], "q = (1/2, 1/2, 0)": [-354, 62, 67, 74, 81, 83, 84, 88, 91, 94, 97, 101, 113, 115, 119, 123, 143, 149, 156, 156, 172, 185, 197, 199, 205, 208, 213, 216, 241, 249, 261, 268, 270, 282, 285, 291, 308, 339, 372, 377, 399, 406, 416, 422, 434, 455, 482, 495, 519, 522, 533, 538, 544, 553, 559, 573, 573, 597, 605, 666], "q = (1/2, 1/2, 1/2)": [-352, 66, 68, 77, 78, 81, 81, 86, 89, 95, 96, 100, 106, 118, 122, 128, 136, 154, 163, 166, 168, 174, 181, 182, 199, 216, 231, 231, 247, 248, 253, 256, 264, 284, 289, 292, 300, 345, 373, 382, 397, 409, 413, 426, 434, 453, 487, 494, 520, 521, 522, 534, 549, 551, 555, 574, 589, 590, 607, 663]}, "dispersion_cm-1": {"(ζ, 0, 0)": {"ζ = 0": [-368, 0, 0, 0, 52, 62, 76, 86, 87, 91, 96, 97, 110, 112, 116, 122, 123, 130, 131, 147, 163, 175, 176, 184, 186, 191, 226, 236, 236, 242, 248, 262, 268, 287, 289, 289, 312, 320, 369, 378, 386, 398, 402, 423, 425, 451, 485, 496, 507, 523, 533, 534, 543, 553, 559, 562, 599, 613, 613, 665], "ζ = 1/2*": [-403, 51, 51, 63, 68, 77, 83, 89, 92, 94, 98, 105, 105, 112, 112, 121, 133, 139, 153, 159, 163, 170, 177, 179, 193, 213, 214, 237, 241, 242, 253, 271, 272, 284, 286, 305, 310, 313, 378, 380, 389, 399, 416, 426, 426, 456, 483, 488, 521, 529, 531, 532, 543, 553, 557, 573, 580, 600, 614, 664], "ζ = 1": [-425, 66, 72, 77, 79, 80, 85, 85, 87, 92, 97, 98, 110, 112, 120, 132, 136, 141, 168, 170, 176, 177, 181, 187, 203, 220, 223, 234, 240, 256, 258, 260, 264, 271, 295, 296, 311, 328, 380, 386, 396, 404, 424, 424, 435, 458, 484, 489, 510, 524, 532, 543, 549, 554, 555, 577, 579, 586, 610, 663]}, "(0, ζ, 0)": {"ζ = 0": [-368, 0, 0, 0, 52, 62, 76, 86, 87, 91, 96, 97, 110, 112, 116, 122, 123, 130, 131, 147, 163, 175, 176, 184, 186, 191, 226, 236, 236, 242, 248, 262, 268, 287, 289, 289, 312, 320, 369, 378, 386, 398, 402, 423, 425, 451, 485, 496, 507, 523, 533, 534, 543, 553, 559, 562, 599, 613, 613, 665], "ζ = 1/2*": [-348, 51, 66, 71, 75, 85, 90, 93, 93, 96, 101, 104, 105, 112, 136, 136, 145, 147, 149, 154, 169, 176, 189, 201, 205, 207, 210, 232, 232, 248, 258, 267, 271, 277, 281, 301, 315, 331, 378, 380, 397, 407, 413, 422, 434, 454, 480, 501, 512, 522, 532, 536, 544, 551, 564, 568, 588, 597, 600, 665], "ζ = 1": [-425, 66, 72, 77, 79, 80, 85, 85, 87, 92, 97, 98, 110, 112, 120, 132, 136, 141, 168, 170, 176, 177, 181, 187, 203, 220, 223, 234, 240, 256, 258, 260, 264, 271, 295, 296, 311, 328, 380, 386, 396, 404, 424, 424, 435, 458, 484, 489, 510, 524, 532, 543, 549, 554, 555, 577, 579, 586, 610, 663]}, "(0, 0, ζ)": {"ζ = 0": [-368, 0, 0, 0, 52, 62, 76, 86, 87, 91, 96, 97, 110, 112, 116, 122, 123, 130, 131, 147, 163, 175, 176, 184, 186, 191, 226, 236, 236, 242, 248, 262, 268, 287, 289, 289, 312, 320, 369, 378, 386, 398, 402, 423, 425, 451, 485, 496, 507, 523, 533, 534, 543, 553, 559, 562, 599, 613, 613, 665], "ζ = 1/4*": [-377, 18, 18, 47, 51, 60, 71, 80, 86, 87, 95, 107, 108, 112, 116, 123, 127, 130, 130, 141, 150, 172, 175, 179, 200, 203, 213, 234, 239, 247, 250, 266, 276, 279, 284, 294, 313, 316, 369, 379, 386, 398, 402, 423, 423, 451, 486, 502, 510, 521, 533, 534, 544, 552, 557, 563, 596, 612, 614, 665], "ζ = 1/2": [-385, 34, 35, 44, 50, 62, 68, 73, 82, 86, 94, 106, 111, 115, 122, 125, 128, 128, 136, 140, 147, 158, 168, 177, 196, 206, 216, 248, 249, 250, 256, 257, 261, 278, 289, 296, 312, 314, 370, 379, 385, 397, 401, 421, 424, 450, 486, 509, 512, 519, 532, 534, 546, 551, 555, 564, 594, 611, 614, 664]}}, "density_of_states": {"bin_width_cm-1": 40, "percent_of_modes": [0, 7, 15, 8, 8, 7, 9, 6, 1, 6, 6, 2, 5, 9, 5, 2, 2], "percent_imaginary": 1.7}, "mean_frequency_cm-1": null, "zero_point_energy_meV_per_atom": null, "vibrational_entropy_J_per_K_mol_atoms": null, "isochoric_heat_capacity_J_per_K_mol_atoms": null}, "ground_state": {"method": "r²SCAN+U", "program": "our DFT code", "energy_above_hull_meV_per_atom": 50, "magnetic_order": "ferrimagnetic", "kind_of_order_is_decided_in_this_method": false}, "notes_on_the_results": {"notes": ["The imaginary modes weren't calculated again with more k-points, although too few can make one where the bands are steep.", "There are imaginary modes at 6 of the 6 wavevectors that were calculated. The lowest calculated mode is 431i cm⁻¹ at q = (1, 0, 1/2). It has 95% of its kinetic energy on O. O moves furthest. So the crystal, as calculated, would distort at 0 K.", "The sums over the modes don't count as values, since they need every mode to be real. With every imaginary mode, which is 1.7% of all, taken as a real one of the same size, the sums over the zone give a mean frequency of 295 cm⁻¹, a zero-point energy of 54.9 meV per atom, and at 298 K an entropy of 24.2 and a heat capacity of 20.4 J/(K·mol of atoms). The lowest gap in the spectrum runs from 345 to 369 cm⁻¹.", "It's calculated as a metal, without LO–TO splitting, so if the real crystal has a gap, the top of each band of modes may be too low.", "Its d or f orbitals are ordered, and how its modes split depends on which of their states the search found.", "The remaining notes are on the crystal's structure and ground state.", "The crystal's relaxation began in space group R-3m with 20 atoms in the primitive cell, and didn't keep that symmetry.", "The magnetic order is undecided, since the lowest states are too close to rank with confidence.", "The crystal comes out as a metal with its U, which suits insulators: a U favours moments, and an order of charges or orbitals that would open a gap can be missed."]}, "run_times": {"this_property": ["Our DFT code, r²SCAN+U single point, 160 runs (spin-polarised): from 50 s (20 atoms, 192 k-points) to 13 min (40 atoms, 96 k-points) on 16 vCPUs, summing to 17 h.", "phonopy, phonon spectrum and thermal properties from given force constants (20 atoms): 2 s on 4 vCPUs (AMD EPYC).", "phonopy, phonon density of states from given force constants (20 atoms): 2 s on 4 vCPUs (AMD EPYC).", "phonopy, phonon dispersion from given force constants (20 atoms): 2 s on 4 vCPUs (AMD EPYC).", "Together these used 276 vCPU-hours."]}}